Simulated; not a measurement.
{"formula": "Tl2MnGeCl6", "space_group": "R-3", "property": "magnetic ground state among collinear orders", "method": {"name": "r²SCAN+U+rVV10 (U = 1.7 eV on Mn)", "program": "dft", "known_error": "On oxides and halides with a U in our tests, it told rightly whether a magnet has a net moment or is an antiferromagnet in 158 of 184, missed measured ordered moments by 0.3 μB on average, and gave an order to 10 of 11 that really have none. Its competing phases and elements may have used any of our builds. Put on one zero, their energies agreed within 0.13 meV per atom in nine of ten, but about one magnetic run in fifty ended in another state."}, "notes": ["The moments are spins alone, and a site's is that within a sphere whose radius is about 0.4 of its atom's shortest bond.", "The values with spin–orbit coupling rest on a further run, with no atom moved and the spins started along c. All the others leave it out.", "In our tests on five chlorides and bromides, the gap in r²SCAN with a U was up to 1.5 eV too narrow."], "caution": "Some of these results are doubtful; see the notes after them.", "structure": {"cell": {"a": 7.232, "c": 17.236}, "sites": [["Tl", "6c", 0, 0, 0.2486], ["Mn", "3a", 0, 0, 0], ["Ge", "3b", 0, 0, 0.5], ["Cl", "18f", 0.0092, 0.4477, 0.749]], "relaxed_in": "r²SCAN+U+rVV10 (U = 1.7 eV on Mn)", "starting_structure": "a calculated one from the Alexandria database"}, "values": {"magnetic_order": "antiferromagnetic", "kind_of_order_is_decided_in_this_method": true, "net_moment_μB_per_formula_unit": 0.0, "site_moments_μB": {"Mn": [4.44, -4.44]}, "with_spin_orbit": {"sizes_of_spin_moments_μB": {"Mn": 4.44}}, "without_it_on_the_same_k_points": {"sizes_of_spin_moments_μB": {"Mn": 4.44}}, "list_of_orders": [{"order": "the ground state's order (spins opposed in 1/3 of the Mn–Mn pairs at 7.10 Å)", "energy_meV_per_magnetic_atom": -6.3}, {"order": "spins opposed in all of the Mn–Mn pairs at 7.10 Å", "energy_meV_per_magnetic_atom": -6.1}, {"order": "spins opposed in 2/3 of the Mn–Mn pairs at 7.10 Å", "energy_meV_per_magnetic_atom": -1.2}, {"order": "parallel spins", "energy_meV_per_magnetic_atom": 0}]}, "ground_state": {"method": "r²SCAN+U+rVV10", "program": "dft", "energy_above_hull_meV_per_atom": 41}, "notes_on_the_results": {"notes": ["By their coarse meshes of k-points, the list's energies can be several meV off.", "Spins are opposed in 1/3 of the Mn–Mn pairs at 7.10 Å and in 2/3 at 7.23 Å. The spins form alternating (101) layers, 5.9 Å apart. With its spins parallel, the net moment is 5.00 μB per formula unit, which counts the spin outside the spheres too.", "This is the lowest state found from four collinear starts. The list's distances and energies, per Mn, are from rougher runs with fewer k-points, on the structure relaxed from parallel spins. With the two compared states relaxed and with the full k-points, this state lies 6.3 meV per Mn below parallel spins."]}}